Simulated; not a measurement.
{"formula": "C15H24CrN3", "space_group": "R3", "property": "relaxed structure and formation energy", "method": {"name": "r²SCAN+rVV10", "program": "dft", "known_error": "On molecular and organic crystals with hydrogen in our tests, none with a Hubbard U, it put 14 formation energies 0.1 eV per atom below their measured enthalpies, and made volumes 5% too small, on average. Its competing phases and elements may have used any of our builds. Put on one zero, their energies agreed within 0.13 meV per atom in nine of ten, but about one magnetic run in fifty ended in another state."}, "notes": ["The hull is built from a list of measured and predicted phases of these elements, in the same method. Most of those were relaxed by a learned potential and then loosely by DFT, which in a few left the potential's cell as it was.", "In our tests the cohesive energies of 22 transition metals missed by 0.4 eV per atom on average, and a compound carries its elements' errors in proportion.", "The formation energy leaves out zero-point energy, which matters with so much hydrogen.", "The cohesive energy is relative to free atoms, and not to free molecules.", "An organic compound can lie far above the hull and still keep, since its bonds change only over high barriers.", "The groups are judged by their atoms' distances, and leave out bonds to metals.", "A label such as H1 counts that element's sites, in the structure's order.", "Our list of phases has no other structure of this formula, so none was compared.", "Without a U, the gap in r²SCAN+rVV10 of a compound with moments on an open d shell can be several times too narrow.", "r²SCAN+rVV10 can choose the wrong magnetic order, or give one to a crystal that really has none."], "caution": "Some of these results are doubtful; see the notes after them.", "values": {"formation_energy_eV_per_atom": 0.05, "energy_above_hull_meV_per_atom": 296, "cohesive_energy_eV_per_atom": 4.36, "band_gap_eV": 3.11, "gap_is_direct": false, "least_direct_gap_eV": 4.01, "density_g_per_cm3": 1.34, "volume_Å3_per_atom": 8.58, "magnetic_order": "ferromagnetic", "kind_of_order_is_decided_in_this_method": false, "net_moment_μB_per_formula_unit": 3.0, "covalent_groups_of_non_metals_per_formula_unit": {"C9H21N3": 1, "C2H": 3}, "dimensions_of_bonding": 0, "is_polar": true, "nearest_neighbours_Å": {"H–C": 1.07, "C–C": 1.23, "N–C": 1.47, "Cr–C": 2.02}, "neighbours": {"N": "3 C (1 at 1.47, 1 at 1.48 and 1 at 1.50 Å) and 1 Cr at 2.17 Å", "H1, H2, H3, H4, H5, H6, H7 and H8": "1 C at 1.07 to 1.10 Å", "Cr": "3 C at 2.02 Å and 3 N at 2.17 Å [CrC₃N₃ octahedron, angles 81 to 94°]", "C1": "1 C at 1.23 Å and 1 Cr at 2.02 Å (C–C–Cr 174°)", "C2": "1 H at 1.07 Å and 1 C at 1.23 Å", "C3 and C5": "2 H at 1.09 to 1.10 Å (106 to 109° apart), 1 N at 1.48 to 1.50 Å and 1 C at 1.51 Å (N–C–C 111°)", "C4": "3 H (2 at 1.09 and 1 at 1.10 Å) and 1 N at 1.47 Å"}, "lowest_mixture_of_other_formulas": [{"formula": "CH4", "space_group": "I-43m", "share_of_atoms": 0.523, "formation_energy_eV_per_atom": -0.258, "structure_is_from": "the Materials Project"}, {"formula": "C", "share_of_atoms": 0.244}, {"formula": "NH3", "space_group": "P2_13", "share_of_atoms": 0.186, "formation_energy_eV_per_atom": -0.365, "structure_is_from": "the Materials Project"}, {"formula": "CrN", "space_group": "Fm-3m", "share_of_atoms": 0.046, "formation_energy_eV_per_atom": -0.933, "structure_is_from": "the Materials Project"}], "energy_above_that_mixture_meV_per_atom": 296}, "measured": ["Measured at 160 K: a = 13.722 Å and c = 7.195 Å (Journal of the American Chemical Society, 2002; COD 4115177). The relaxed volume is 5.7% smaller. In the measured cell, the relaxed fractional coordinates put every atom but H within 0.07 Å of its measured place, and every H within 0.24 Å. A measured place of H is often rough, above all where it was found with X-rays, which hardly see H and put it too near the atom that it is bonded to. One C atom's nearest C in the measured crystal lies at 1.20 Å, and in the relaxed one those two lie 1.22 Å apart. Either the calculation or the measurement may be at fault, since published coordinates are often much less sure than the cell.", "Measured: volume 9.09 Å³/atom (293 K, diffraction)."], "structure": {"cell": {"a": 13.408, "c": 7.108}, "sites": [["N", "9b", 0.0078, 0.1246, 0], ["H", "9b", 0.0211, 0.2887, 1.0076], ["H", "9b", 0.0221, 0.7358, 0.4858], ["H", "9b", 0.0412, 0.8149, 0.9706], ["H", "9b", 0.0508, 0.2459, 0.7857], ["H", "9b", 0.0984, 0.8652, 0.199], ["H", "9b", 0.1017, 0.0423, 0.2777], ["H", "9b", 0.1497, 0.39, 0.5321], ["H", "9b", 0.2133, 0.7864, 0.8506], ["Cr", "3a", 0, 0, 0.7973], ["C", "9b", 0.0022, 0.8734, 0.6457], ["C", "9b", 0.0113, 0.7981, 0.5633], ["C", "9b", 0.0505, 0.875, 0.0821], ["C", "9b", 0.1164, 0.4456, 0.576], ["C", "9b", 0.1486, 0.0821, 0.1486]], "relaxed_in": "r²SCAN+rVV10", "before_relaxation": {"source": "a measured one from the Crystallography Open Database", "space_group": "R3", "cell": {"a": 13.722, "c": 7.195}, "sites": [["N", "9b", 0.0061, 0.1214, 0], ["H", "9b", 0.0139, 0.2716, 0.9991], ["H", "9b", 0.0146, 0.7449, 0.5057], ["H", "9b", 0.042, 0.8231, 0.9888], ["H", "9b", 0.0431, 0.2401, 0.8057], ["H", "9b", 0.092, 0.8719, 0.1857], ["H", "9b", 0.1035, 0.0476, 0.2586], ["H", "9b", 0.1509, 0.4019, 0.539], ["H", "9b", 0.2175, 0.7763, 0.8424], ["Cr", "3a", 0, 0, 0.8011], ["C", "9b", 0.0026, 0.8746, 0.6484], ["C", "9b", 0.0093, 0.8015, 0.568], ["C", "9b", 0.0506, 0.8782, 0.0815], ["C", "9b", 0.1216, 0.4491, 0.5783], ["C", "9b", 0.1461, 0.0821, 0.1464]]}}, "notes_on_the_results": {"notes": ["DFT reaches this structure both by itself and after a learned potential has taken the relaxation's first steps. No distortion of lower symmetry was looked for, except any that an order of spins or orbitals brings, so the crystal may be unstable against one.", "Its volume ends 6% smaller than in the measured structure from which it began. The calculation leaves out thermal and zero-point expansion.", "The strongest bonds, judged by their lengths, form separate CrC₁₅N₃H₂₄ groups, and the shortest contact between those is H–H at 2.24 Å. Between atoms other than H it is C–C at 3.32 Å.", "The formation energy is relative to N₂ molecules, H₂ molecules, antiferromagnetic bcc Cr and graphite.", "The magnetic order is undecided, since the lowest states are too close to rank with confidence. The spins lie 7.1 Å or more apart and hardly couple, so they would be paramagnetic at all but the lowest temperatures.", "The gap depends on the order: in r²SCAN+rVV10 and on the same k-points, another state, with opposed spins and no net moment, has a gap that is 0.06 eV wider.", "The band gap runs from the top of the valence bands at the zone-boundary point k = (0, 1, 0.5) in the majority spin to the bottom of the conduction bands at a point near k = (0, 0, 0.46) in the other. The least direct gap within one spin lies at a point near k = (0.11, 0, 0.44). Here k is in the reciprocal axes of the conventional cell."]}, "run_times": {"relaxation_and_ground_state": ["The learned potential PET-OMat, first guess at the structure, which DFT may not use (43 atoms): 19 s on 4 vCPUs (AMD EPYC).", "r²SCAN+rVV10 single point, 10 runs (spin-polarised): from 5 s (43 atoms, 3×3×3 k-mesh, light settings) to 21 s (43 atoms, 128 k-points) on 16 vCPUs (AMD EPYC), summing to 1.9 min.", "r²SCAN+rVV10 single point (43 atoms, 3×3×3 k-mesh, light settings): 9 s on 4 vCPUs (AMD EPYC).", "r²SCAN+rVV10 relaxation, 7 runs (spin-polarised): from 15 s (43 atoms, 108 k-points, 2 steps) to 66 s (86 atoms, 64 k-points, 2 steps) on 16 vCPUs (AMD EPYC), summing to 3.1 min.", "r²SCAN+rVV10 single point with band energies, 3 runs (43 atoms, 128 k-points, spin-polarised): from 14 s (bands at 15 k-points) to 29 s (bands at 51 k-points) on 16 vCPUs (AMD EPYC), summing to 65 s.", "Together these used 1.7 vCPU-hours."]}}